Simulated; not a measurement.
{"step": "SiCl2CH2CHCH2* → CH2CHCH2* + SiCl2*", "face": "NiSi(010)", "about": "Part of a network of reactions for the thermal atomic layer deposition of NiSi on itself. The slab was cut from the crystal at rev-vdW-DF2's lattice (a = 5.156, b = 3.364, c = 5.600 Å), and is 6.7 Å thick, with its lowest 40% of atoms held and Ni and Si outermost. In rev-vdW-DF2 its surface energy is 16% above that of the lowest face that was tried, (111), at chemical potentials midway between those of the film's equilibria with its two neighbouring solids. In rev-vdW-DF2's tests of this slab with Cl, CO and an adatom, a finer k-mesh than the energies' moved an energy of adsorption by up to 0.01 eV (0.9%), a wider cell (where the site was the same) by 0.05 eV (3.9%), and more held layers by 0.03 eV (2.3%), where the percentages are of those energies' mean size. Large adsorbates in the wide cell also shift the top atoms sideways, by up to 0.5 Å, which those tests don't cover. ", "method": "Plane-wave PAW DFT in our DFT code. rev-vdW-DF2 made the structures and vibrations, from starts that learned potentials proposed, and r²SCAN+rVV10, optB88-vdW and RPBE are single points on those structures. optB88-vdW is close kin to rev-vdW-DF2, so their agreement shows little, and RPBE has no dispersion, so it binds large fragments too weakly. A star marks what is adsorbed. Each fragment is alone in its cell on a clean face, where a film that grows is crowded and rough. Energies are electronic, with no zero-point energy unless they say so. The slab is Ni40Si40, with its lowest 32 atoms held, in a cell of 1.16 nm² by 22.5 Å, with a dipole correction. Its k-mesh is 2×2 shifted for structures and 3×3 shifted for energies, which are extrapolated from a Gaussian smearing of 0.2 eV. Each energy had a search for lower electronic states. rev-vdW-DF2's also tested for a magnet, and the other methods have spin only where it found one. Wavenumbers are with the slab held still, so by the reduced mass the stretch of a bond to one of its atoms is too low, by up to about half where that atom is much the lighter. Reactants and products are each at their lowest found, and apart, from runs that aren't among those timed here. Atoms count as bonded within 1.22 times the sum of their covalent radii plus 0.1 Å, and hollows of different stacking aren't told apart.", "search": "The learned potential PET-MAD began 18 scans and 40 guesses with the bonds half made, and refined the lowest, which it also tried at 24 other places. Another learned potential climbed from 32 copies of the lowest tops. DFT tried 3 of the lowest paths, and a lower one may exist. Moves between sites and conformers are taken to be faster than the step. One calculator jumped between all these structures, which is the likely cause of any warning on its trajectory's energy.", "known_errors": ["Against 15 barriers of small molecules on Ru, Rh, Ir and NiAl, derived from measurements (three are those of functionals that match molecular beams, one of them RPBE), the mean absolute error was 0.41 eV (46% of the mean size) in rev-vdW-DF2, 0.50 (55%) in r²SCAN+rVV10, 0.35 (39%) in optB88-vdW and 0.16 (18%) in RPBE. On average rev-vdW-DF2 put the 7 from the gas 0.56 eV (77%) too low, the 5 splittings on the surface 0.29 eV (31%) too low and the 3 recombinations 0.28 eV (22%) too high. In rev-vdW-DF2, 29 differences between them of over 0.2 eV (0.87 on average) were 58% off, and 86% had the right sign. So rev-vdW-DF2 missed our pass mark (0.2 eV and 25%, with differences under 50% off and 85% right in sign). RPBE met it. Trends between faces are barely tested. No measured case had a halogen, a precursor or a large ligand, or was on Mo or a silicide.", "A random 162 steps were searched again on PET-MAD alone, about three times as hard and from another seed. In rev-vdW-DF2 its top was over 0.1 eV lower (about 14% of a typical barrier) in 24, and that much higher in 11. Only 10 of the lower ones were converged saddles that lead to the products, and those were at most 0.5 eV lower.", "As a test of the program alone, VASP made r²SCAN+rVV10 single points on the same structures for 1099 steps of smaller fragments without spin. Its barriers differed from our DFT code's by a mean 0.004 eV (0.6% of their mean size), and by at most 0.03."], "outcome": "The top is a saddle that was converged on DFT's forces, with a negative curvature along its mode. DFT relaxations from its two sides gave the structures before and after it. Those could stop at 0.05 eV/Å, so either may be a shelf and no true minimum.", "top_above_the_reactants_eV": {"rev-vdW-DF2": 1.08, "r²SCAN+rVV10": 1.25, "optB88-vdW": 1.19, "RPBE": 1.2, "range": "0.17 eV, 14% of their mean size (0.17 eV without RPBE)"}, "reaction_energy_eV": {"rev-vdW-DF2": 0.14, "r²SCAN+rVV10": 0.05, "optB88-vdW": 0.21, "RPBE": 0.07, "range": "0.16 eV, 136% of their mean size (0.16 eV without RPBE)", "signs": "agree"}, "rates": {"about": "By transition-state theory, at kT/h over the highest in free energy of the top and the two sides, with no tunnelling, diffusion or count of equivalent paths. Where two fragments meet, a constant is per site, and is to be multiplied by both coverages. The adsorbate's atoms vibrate harmonically on a rigid slab, with imaginary modes and those under 50 cm⁻¹ raised to that, which understates the entropy of what is loosely bound.", "°C": [200, 300, 400], "forward": {"rev-vdW-DF2_zero_point_change_to_the_top_eV": -0.04, "rev-vdW-DF2_prefactor_over_the_top_at_300_°C_per_s": "3.2e+12", "log10_rate_constant_per_s": {"rev-vdW-DF2": [1.4, 3.3, 4.7], "r²SCAN+rVV10": [-0.4, 1.9, 3.5], "optB88-vdW": [0.3, 2.4, 4.0], "RPBE": [0.2, 2.3, 3.9], "range": [1.8, 1.4, 1.2], "range_without_RPBE": [1.8, 1.4, 1.2]}}, "backward": {"rev-vdW-DF2_zero_point_change_to_the_top_eV": 0.0, "rev-vdW-DF2_prefactor_over_the_top_at_300_°C_per_s": "2.7e+12", "log10_rate_constant_per_s": {"rev-vdW-DF2": [2.3, 4.1, 5.3], "r²SCAN+rVV10": [-0.4, 1.8, 3.4], "optB88-vdW": [2.0, 3.8, 5.1], "RPBE": [0.3, 2.5, 4.0], "range": [2.7, 2.3, 1.9], "range_without_RPBE": [2.7, 2.3, 1.9]}}}, "in_rev-vdW-DF2": {"apart": {"SiCl2CH2CHCH2*": "C to 1 Si (×2); Si to 1 Si; Cl to 1 Ni", "CH2CHCH2*": "C to 1 Si (×3)", "SiCl2*": "Cl to 1 Ni; Si to 2 Si"}, "along_the_path": {"before": {"eV_against_the_top_on_the_structures_mesh": -0.86, "parting_C6–Si9_Å": 1.89, "bonded": "C to 1 Si (×2); Si to 2 Ni; Cl to 1 Ni"}, "top": {"eV_against_the_top_on_the_structures_mesh": 0.0, "parting_C6–Si9_Å": 2.36, "bonded": "C to 1 Si (×2); C to 1 Ni; Si to 2 Ni"}, "after": {"eV_against_the_top_on_the_structures_mesh": -0.23, "parting_C6–Si9_Å": 3.1, "bonded": "C to 1 Si (×2); C to 1 Ni; Si to 2 Ni; Cl to 1 Si"}}, "at_the_top": {"bonds_to_the_slab_Å": {"C1–Si(s)": [1.93], "C4–Si(s)": [1.97], "C6–Ni(s)": [2.18], "Si9–Ni(s)": [2.22, 2.29]}, "own_bonds_Å": {"C1–C4": 1.54, "C4–C6": 1.54, "C6–Si9": 2.36, "Si9–Cl10": 2.1, "Si9–Cl11": 2.12}, "bader_charge_e": -1.24, "bader_charges_e": {"C1": -0.65, "C4": -0.56, "C6": -0.34, "Si9": 1.65, "Cl10": -0.72, "Cl11": -0.72}, "work_function_eV": {"clean": 5.01, "with_it": 4.9}, "d_band_centre_of_the_bonded_atoms_when_clean_eV": -1.77, "largest_move_of_a_slab_atom_Å": 0.19, "wavenumbers_cm-1": "8 60 76 101 142 151 217 236 276 312 338 429 450 478 506 582 616 736 857 961 996 1029 1064 1118 1171 1207 1363 1382 2842 2870 2895 2959 2996", "structure_Å": "C1 0.00 0.00 1.60; H2 -1.05 -0.31 1.45; H3 0.36 -0.54 2.48; C4 0.13 1.52 1.74; H5 -0.46 1.88 2.61; C6 1.62 1.87 1.94; H7 1.86 2.94 1.82; H8 1.88 1.66 3.00; Si9 3.29 0.20 1.86; Cl10 2.65 -0.93 3.50; Cl11 4.97 1.13 2.76; Si(s) 1.03 -0.36 0.00; Si(s) -0.78 2.26 0.15; Ni(s) 2.65 1.37 0.09; Ni(s) 3.27 -1.12 -0.01"}}, "doubts": ["Some of these results are doubtful; see the notes after them."], "notes_on_the_results": {"doubts": ["On a rigid slab the saddle has no imaginary mode, so its lowest one is left out of the rates."]}, "run_times": ["a search for a fragment's poses with the learned potential PET-MAD (91 atoms): 624 s on 16 vCPUs (Intel Xeon).", "a search for a step's saddles with the learned potential PET-MAD (91 atoms): 1,471 s on 16 vCPUs (Intel Xeon).", "rev-vdW-DF2 search for a saddle and its ends in our DFT code, with the learned potential PET-MAD choosing the steps, 2 runs (91 atoms): 612 to 827 s each on 16 vCPUs (AMD EPYC, Intel Xeon).", "rev-vdW-DF2 relaxation of a slab in our DFT code (80 atoms): 40 s on 16 vCPUs (Intel Xeon).", "rev-vdW-DF2 single point on a slab in our DFT code, with a search for lower electronic states, 3 runs (80 to 91 atoms): 25 to 308 s each on 16 vCPUs (AMD EPYC, Intel Xeon).", "r²SCAN+rVV10 single point on a slab in our DFT code, with a search for lower electronic states, 2 runs (80 to 91 atoms): 168 to 243 s each on 16 vCPUs (AMD EPYC, Intel Xeon).", "optB88-vdW single point on a slab in our DFT code, with a search for lower electronic states, 2 runs (80 to 91 atoms): 48 to 154 s each on 16 vCPUs (Intel Xeon).", "RPBE single point on a slab in our DFT code, with a search for lower electronic states, 2 runs (80 to 91 atoms): 28 to 32 s each on 16 vCPUs (AMD EPYC).", "searches for saddles and their ends with a learned potential, and not DFT (91 atoms): 20 s on one shared H100.", "rev-vdW-DF2 force constants of an adsorbate by finite differences in our DFT code, 2 runs (91 atoms): 686 to 799 s each on 16 vCPUs (Intel Xeon)."]}